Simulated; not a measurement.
{"formula": "La2Ti2SiO9", "space_group": "C2/m", "property": "point defect", "of": {"defect": "Al on Ti's site", "site": ["Ti", "4g", 0, 0.2412, 0]}, "method": {"name": "r²SCAN supercell at one k-point, searched from several starting structures in PBEsol, relaxed in VASP, given its energies by single points in our DFT code, corrected for its size, and set against HSE06's band edges", "program": "VASP 6.6.1 for the supercells' structures, with our DFT code for their energies, our DFT code for the band edges and the permittivity, and pydefect 0.10.1 for the correction", "known_error": "Twenty-four acceptors' levels were 0.26 eV from measured ones on average, and mostly too deep, and localised holes were up to 0.8 eV too deep; formation energies were 0.5 eV off for Schottky and Frenkel pairs, nearly all in halides, and a like calculation of neutral oxygen vacancies was 0.8 eV off. All those tests but the oxygen vacancies' had VASP's energies for the supercells, and not our DFT code's. The cells weren't relaxed again in our DFT code, which would usually change the energies only slightly."}, "notes": ["This Al has no valence electron left to give once the defect's charge is −1, so at +1 the further holes are on the host's atoms. Only the nearest neighbours are listed, so longer bonds may be left out. In such a compound of Ti, HSE06's gap may be too wide as well as too narrow, and the levels' depths err with it. The edges' error also passes into the formation energies of charged states, and of those with a shallow or localised carrier.", "The remaining notes are on the crystal's structure and ground state.", "In a wide-gap oxide of Ti, V, Nb, Ta, Mo or W, the gap in r²SCAN is typically 0 to 15% below the measured edge of absorption, by our tests."], "caution": "Some of these results are doubtful; see the notes after them.", "values": {"host_band_gap_eV": 4.25, "stable_charges": null, "transition_levels": [{"charges": "+1/0", "above_valence_band_eV": null, "below_conduction_band_eV": null}, {"charges": "0/-1", "above_valence_band_eV": null, "below_conduction_band_eV": null}], "formation_energy_with_fermi_level_at_valence_band_top_eV": {"+1": null, "0": null, "-1": 2.31}, "formation_energy_with_fermi_level_in_mid_gap_eV": 0.18, "growth_for_these_energies": {"favours_the_defect": "most", "chemical_potentials_from_elements_at_0_K_eV": {"Al": -6.62, "Ti": -7.92}, "in_equilibrium_with": ["O₂ gas at 1000 K and 1 bar", "solid La₂Si₂O₇ from the Materials Project", "solid Al₂O₃ from the Materials Project", "solid La₂Ti₂O₇ from the Materials Project"]}, "unpaired_electrons": {"+1": null, "0": 1, "-1": 0}}, "structure": {"cell": {"a": 17.025, "b": 5.744, "c": 7.66, "beta": 111.09}, "sites": [["La", "4i", 0.1057, 0, 0.6947], ["La", "4i", 0.2114, 0, 0.3042], ["Ti", "4g", 0, 0.2412, 0], ["Ti", "4i", 0.4187, 0, 0.5523], ["Si", "4i", 0.3382, 0, 0.0208], ["O", "4h", 0, 0.2783, 0.5], ["O", "4i", 0.0242, 0, 0.1779], ["O", "4i", 0.2451, 0, 0.8695], ["O", "4i", 0.3463, 0, 0.2368], ["O", "4i", 0.4726, 0, 0.814], ["O", "8j", 0.1169, 0.2576, 0.0126], ["O", "8j", 0.1605, 0.2604, 0.4819]], "relaxed_in": "r²SCAN", "starting_structure": "a measured one from the Crystallography Open Database"}, "ground_state": {"method": "r²SCAN", "program": "our DFT code", "energy_above_hull_meV_per_atom": 0, "magnetic_order": "none"}, "notes_on_the_results": {"notes": ["Charges from +3 to −1 were calculated, in a supercell of 84 atoms whose images lie 9.6 Å apart. There, at one mean-value k-point, away from Γ, VASP relaxed 16 defect structures with PBEsol, and then, with r²SCAN, the best at each charge that the defect held. A relaxation stops, often at its first step in the second functional, once it is predicted to gain under 4 meV more in the first or 8 meV in the second, and that gain is counted. One that runs out of steps may have up to 50 meV left. The size correction (after Kumagai and Oba) uses a static permittivity of 26 to 40 by axis. Of two sites it is on the one that is lowest at a charge of −1, by 0.73 eV in PBEsol. Its other charges were started only there, and on another site its levels may differ.", "Aligned by the mean electrostatic potential, HSE06's valence-band top lies 0.67 eV below r²SCAN's, and its conduction-band bottom 0.51 eV above r²SCAN's, whose gap is 3.07 eV with the supercell's settings. Unless it is said below, a deep level stays put while those edges move, so its depth changes by that edge's shift.", "The formation energies and levels are from single points in our DFT code with r²SCAN, at the same k-point, on the structures that VASP relaxed: the perfect cell's and the defect's at charges of +3, +2, +1 and −1, and also as the trapped hole distorts it. The elements' energies are our DFT code's too, as the chemical potentials are. The structures, the spins, the orbitals that decide which states count and the relaxation that follows a capture are VASP's. So are r²SCAN's own gap and band edges above, and the energy by which the perfect crystal traps a carrier, which therefore compares only roughly with the energies here.", "At a charge of −1, it has 6 O at 1.90 Å, where Ti had 6 O at 1.88 to 1.99 Å. At a charge of +1, it has 6 O at 1.81 to 1.87 Å, where Ti had 6 O at 1.88 to 1.99 Å, and lies 0.3 Å off the site. At a charge of 0 the defect has the localised hole. It is shared by two O, which close from 2.56 to 2.29 Å and hold 43% and 41% of its orbital.", "The following capture's numbers are only for information, and aren't settled, since the energy of one of its two charges isn't. At a charge of 0 the defect can capture an electron from the conduction-band bottom, which frees 3.39 eV. The atoms then move, by 2.6 amu^½ Å in mass-weighted distance, and give 1.53 eV to phonons, so the emission peaks at 1.86 eV. Of that relaxation, 0.36 eV is the correction for the cell's size, mostly for the ions' polarisation beyond it. The motion and its forces are only those within the cell. By the forces that set off that motion, the phonons' mean energy is 63 meV, and so the Huang–Rhys factor is 24. That makes the band 0.73 eV wide at half its height in the cold, and 0.80 eV at 300 K. The two states' parabolas cross 0.57 eV up, which is the classical barrier to capture without light. Any error in HSE06's gap passes into these energies.", "A hole traps itself beside it by 0.86 eV, and in the perfect crystal by 0.75 eV, both by VASP, so the defect hardly binds it, and the energy and levels at a charge of 0 aren't counted.", "These numbers aren't settled, and are only for information. With the Fermi level at the valence-band top, the formation energy came out at 1.45 eV at a charge of 0. A localised carrier's energy is from an orbital of the distorted cell without it, and moves with its band edge from r²SCAN to HSE06.", "O₂ is taken as no richer than at 1000 K and 1 bar, and all else is at 0 K. With the Fermi level less than 1.94 eV below the conduction-band bottom its energy is below zero, so it would form until it had pushed the Fermi level back.", "With two or more holes, this defect may have a lower structure than the search found, since two O atoms can then bond, and not every pair was tried. So the values that this is likeliest to change aren't given, and the others are for the structures that were found."]}, "run_times": {"this_property": ["Our DFT code, r²SCAN single point (28 atoms, 36 k-points): 7 s on 16 vCPUs (AMD EPYC).", "Our DFT code, HSE06 single point with band energies (28 atoms, 16 k-points, bands at 2 k-points): 2.2 min on 16 vCPUs (AMD EPYC).", "Our DFT code, r²SCAN single point with band energies (28 atoms, 60 k-points, bands at 4 k-points): 20 s on 4 vCPUs (AMD EPYC 9R45).", "Our DFT code, r²SCAN DFPT Γ-point phonons, permittivity and Born charges with their ground state (28 atoms, 36 k-points, further k-points of its own for the field's response): 93 s on 16 vCPUs (AMD EPYC).", "pydefect, finite-size charge corrections, 26 runs: 2 to 3 s each on 4 vCPUs, summing to 58 s.", "Our DFT code, r²SCAN single point, 6 runs (84 atoms, 1 k-point): from 29 s to 2.0 min (spin-polarised, charged cell) on 4 vCPUs (Intel Xeon), summing to 6.7 min.", "Our DFT code, r²SCAN single point with band energies (28 atoms, 60 k-points, bands at 13 k-points): 69 s on 4 vCPUs (Intel Xeon).", "Its runs, timed or not, include those on the perfect crystal, and any on an element, but not those behind its hull of competing phases."]}}